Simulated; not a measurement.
{"formula": "CuGa2AsS2", "space_group": "I-4m2", "property": "doping limits", "method": {"name": "r²SCAN supercells of the charged native defects, at one k-point, corrected for their size, and set against HSE06's band edges", "program": "VASP 6.6.1, with our DFT code for the band edges and the permittivity, and pydefect 0.10.1 for the correction", "known_error": "Where two crystals' limits differed by 0.75 eV or more, the one with the lower value had reached the higher measured carrier density in 26 of 26 p-type pairs, mostly against three oxides, and 36 of 47 n-type ones, and in wide gaps the limits can be too hopeful by 0.7 eV or more."}, "notes": ["The limits are from vacancies of Cu, Ga, As and S; interstitial Cu, Ga, As and S; the antisites S on As, S on Cu, S on Ga, As on Cu, As on Ga, Cu on S, Cu on As, Ga on S, Ga on Cu, As on S, Cu on Ga and Ga on As. Net charges are in brackets, with any spin. With its electrons paired, each is taken at its usual charges, or, if it has none, at growing charges of both signs, up to one that is too great for it, and beyond 4 only as far as its ions' full charges lead. Unpaired electrons are tried where one of those states has a level for them. A listed state needn't be the defect's stable one anywhere in the gap, and at a high charge may include carriers that the host traps beside it. The supercell has 54 atoms, and its images lie 11.5 Å apart. There, at one mean-value k-point, away from Γ, VASP relaxed 105 defect structures with PBEsol, and then, with r²SCAN, each defect's best at each charge that it held. A relaxation stops, often at its first step in the second functional, once it is predicted to gain under 4 meV more in the first or 8 meV in the second, and that gain is counted. One that runs out of steps may have up to 50 meV left. The size correction (after Kumagai and Oba) uses a static permittivity of 9.9 to 11.4 by axis, from our DFT code's perturbation theory with r²SCAN. That functional gives this crystal a direct gap of only 0.40 eV, so the permittivity is a rough one, from a coarse k-mesh that avoids the points of high symmetry.", "A limit is the Fermi level at which the first of these native defects costs nothing, and says nothing of whether a dopant dissolves or is shallow.", "The remaining notes are on the crystal's structure and ground state.", "r²SCAN puts Cu's and Ag's filled d levels too high, so such a compound's gap is typically 0.6 to 1.1 eV too narrow, and can close."], "structure": {"cell": {"a": 3.841, "c": 16.24}, "sites": [["Cu", "2a", 0, 0, 0], ["Ga", "4e", 0, 0, 0.3393], ["As", "2c", 0, 0.5, 0.25], ["S", "4f", 0, 0.5, 0.5782]], "relaxed_in": "r²SCAN", "starting_structure": "a calculated one, made by putting other elements into a structure from the Materials Project or the Crystallography Open Database and relaxing it with the learned potential PET-OMat"}, "values": {"host_band_gap_eV": 1.16, "p_type_limit_above_valence_band_eV": 0.03, "n_type_limit_below_conduction_band_eV": -0.16, "growth_for_these_limits": "the best for each doping"}, "ground_state": {"method": "r²SCAN", "program": "our DFT code", "energy_above_hull_meV_per_atom": 39, "magnetic_order": "none"}, "notes_on_the_results": {"notes": ["Aligned by the mean electrostatic potential, HSE06's valence-band top lies 0.57 eV below r²SCAN's, and its conduction-band bottom 0.19 eV above r²SCAN's, whose gap is 0.40 eV with the supercell's settings. The chemical potentials are bounded by the crystal's competing phases, calculated in our DFT code with r²SCAN at 0 K. Any lower form of its own formula is ignored. These energies put the crystal 39 meV per atom above its competing phases of other formulas, so it is taken as level with them, which narrows the chemical potentials' range or fixes them.", "p-type limit: 0.03 eV, counted from the valence-band top into the gap. With the Fermi level there, S on As (+) costs nothing. By HSE06's edges that is too near the edge to tell whether p-type doping is hindered. This is with chemical potentials, counted from the elements at 0 K, of 0.00 eV for Cu, −0.91 eV for Ga, 0.00 eV for As and −0.97 eV for S, in equilibrium with elemental As, elemental Cu, solid GaAs from the Materials Project and solid CuGaS₂ from the Materials Project.", "In that growth, with the Fermi level at the valence-band top, the formation energies, in the order in which the donors would pin it, are −0.03 eV for S on As (+), 0.16 eV for Ga on Cu (2+), 0.86 eV for interstitial Cu (+), 2.05 eV for As on Cu (2+), 3.64 eV for interstitial As (3+), 2.69 eV for Cu on As (2+), 1.51 eV for Ga on S (+), 1.55 eV for Ga on Cu (+, spin 1/2), 1.88 eV for Cu on S (+), 2.19 eV for the As vacancy (+), 2.35 eV for S on Ga (+), 2.36 eV for As on Cu (+, spin 1/2), 2.44 eV for interstitial As (+), 2.89 eV for interstitial Ga (+) and 3.71 eV for S on Cu (+). Where a defect costs more at a greater charge, by these energies it never takes that charge with the Fermi level in the gap. S on As (+) has 4 Ga at 2.42 to 2.45 Å, where As had 4 Ga at 2.41 Å.", "n-type limit: −0.16 eV, counted from the conduction-band bottom into the gap, and so inside the band. Only with the Fermi level there would the Cu vacancy (−) and Cu on Ga (2−) cost nothing. By HSE06's edges that is too near the edge to tell whether n-type doping is hindered. This is with chemical potentials, counted from the elements at 0 K, of 0.00 eV for Cu, −0.40 eV for Ga, −0.51 eV for As and −1.23 eV for S, in equilibrium with elemental Cu, solid GaAs from the Materials Project and solid CuGaS₂ from the Materials Project.", "In that growth, with the Fermi level at the conduction-band bottom, the formation energies, in the order in which the acceptors would pin it, are 0.16 eV for the Cu vacancy (−), 0.32 eV for Cu on Ga (2−), 0.41 eV for As on S (−), 1.23 eV for the Ga vacancy (3−), 2.07 eV for the As vacancy (3−), 1.50 eV for the As vacancy (2−, spin 1/2), 1.59 eV for the S vacancy (2−), 1.69 eV for Ga on As (2−), 2.67 eV for Cu on S (3−), 3.93 eV for Cu on S (4−, spin 1/2), 3.20 eV for Cu on As (3−, spin 1/2), 2.15 eV for Cu on As (2−), 4.52 eV for Cu on As (4−), 1.18 eV for the As vacancy (−), 3.60 eV for Ga on S (3−), 2.64 eV for Ga on S (2−, spin 1/2), 1.50 eV for Cu on S (−), 1.61 eV for Ga on S (−), 1.67 eV for Cu on As (−, spin 1/2), 2.04 eV for Ga on As (−, spin 1/2), 5.86 eV for interstitial S (2−), 3.46 eV for interstitial As (−) and 5.50 eV for interstitial S (−, spin 1/2). Where a defect costs more at a greater charge, by these energies it never takes that charge with the Fermi level in the gap. For a lower form of interstitial S (2−) there is only a rough estimate from PBEsol, by which it would pin the Fermi level later. Around the Cu vacancy (−), its 4 nearest S (at first 2.30 Å away) move about 0.05 Å inwards.", "The S vacancy (2+), the S vacancy (+), the As vacancy (3+), the As vacancy (2+), interstitial As (2+), interstitial Ga (3+), interstitial Ga (2+), S on Cu (3+), S on Cu (2+), S on Ga (3+), S on Ga (2+), As on Cu (4+), As on Cu (3+), As on Ga (2+), As on Ga (+), Cu on S (3+), Cu on S (2+), Cu on As (4+), Cu on As (+), Cu on As (3+), Ga on S (3+), Ga on S (2+) and the Ga vacancy (2−) are left out, since each doesn't hold that charge here, and takes electrons from the valence band or from distant atoms. Interstitial As (3−) and interstitial As (2−) are left out, since each doesn't hold that charge here, and gives electrons to the conduction band or to distant atoms. Whether a defect holds a charge was tested only in PBEsol or r²SCAN, so a state that is left out might be held with the Fermi level between r²SCAN's band edge and HSE06's. Both limits lie beyond r²SCAN's own band edges, so such a state could pin the Fermi level sooner. A hole or an electron in a wide orbital that is made of a band's own states is taken to move with that band's edge from r²SCAN to HSE06. The formation energies above include that change, which is 0.19 eV for Ga on Cu (+, spin 1/2), 0.19 eV for Cu on S (4−, spin 1/2), 0.39 eV for Ga on S (3−), 0.19 eV for Ga on S (2−, spin 1/2) and 0.57 eV for Ga on As (−, spin 1/2)."]}, "run_times": {"this_property": ["Our DFT code, r²SCAN single point (6 atoms, 72 k-points): 6 s on 4 vCPUs (AMD EPYC).", "Our DFT code, HSE06 single point (6 atoms, 147 k-points): 26 s on 16 vCPUs (AMD EPYC).", "Our DFT code, r²SCAN single point with band energies (6 atoms, 144 k-points, bands at 4 k-points): 7 s on 4 vCPUs (AMD EPYC).", "Our DFT code, r²SCAN DFPT permittivity and Born charges with their ground state (6 atoms, 64 k-points): 2.8 min on 4 vCPUs (AMD EPYC).", "Our DFT code, r²SCAN DFPT Γ-point phonons with their ground state (6 atoms, 64 k-points): 12 min on 4 vCPUs (AMD EPYC).", "pydefect, finite-size charge corrections, 144 runs: 2 to 3 s each on 4 vCPUs, summing to 5.0 min.", "Its runs, timed or not, include those on the perfect crystal, and any on an element, but not those behind its hull of competing phases."]}}